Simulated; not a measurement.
{"formula": "Zn3MoN4", "space_group": "Pmn2_1", "property": "orbital make-up of the electronic states", "method": {"name": "r²SCAN, with Löwdin's projections of the states", "program": "our DFT code", "known_error": "In our tests on 61 crystals, our DFT code and VASP agreed within 0.05 eV on a centre and 1 point on a share nine times in ten, but another choice of orbitals often changes a share by 10 to 60% of itself, and typically moves a centre by 0.1 eV, or by 0.3 for an early metal's d and 0.7 for a metal's p."}, "notes": ["Our DFT code projects the states on free atoms' orbitals, made orthogonal by Löwdin's method, and our own script averages over energy, so counts and shares are approximate.", "A shell's centre is the mean energy of the middle 80% of its filled states, over all its element's atoms, and its marks are the means around their 10% and 90% points. Its count includes its share of the bonds, so a formally empty shell has one too.", "What a shell has below the lowest energy that is counted, as in the 2s bands of N, O and F, is left out, so its count can be short.", "In our tests against measurement (in arXiv:1505.05245 and arXiv:2007.11150), r²SCAN put the d states of Zn and Cd 1.6 to 3.2 eV too high.", "Energies are from the valence-band top, and states are counted down to −12 eV, or −17 for Zn 3d. A shell may have gaps between its marks, so its centre is a mean and needn't be a level. Weight in a distant band can pull a mark far out, and the centre too.", "The shares of the highest filled and the lowest empty state are means over any states that are degenerate with them. Those within 0.3 eV can differ, since a flatter band nearby can outweigh that state.", "The rest of the states lies in shells that aren't named, such as most elements' outer s, or in no orbital, as between the atoms. Most metals' empty p shells aren't projected on, so their neighbours' counts and shares take in part of that weight.", "The remaining notes are on the crystal's structure and ground state.", "The gap in r²SCAN is typically 20 to 30% too narrow, by our tests."], "values": {"filled_shells": {"Zn 3d": {"electrons_per_atom": 9.9, "centre_eV": -5.5, "lower_mark_eV": -6.2, "upper_mark_eV": -3.6}, "Mo 4d": {"electrons_per_atom": 3.8, "centre_eV": -3.82, "lower_mark_eV": -6.1, "upper_mark_eV": -1.6}, "N 2p": {"electrons_per_atom": 4.5, "centre_eV": -2.83, "lower_mark_eV": -6.0, "upper_mark_eV": -0.6}}, "shares_within_0.3_eV_of_the_valence_band_top_percent": {"N 2p": 82, "Zn 3d": 12, "Mo 4d": 2, "the rest": 4}, "shares_within_0.3_eV_of_the_conduction_band_bottom_percent": {"Mo 4d": 55, "N 2p": 24, "Zn 3d": 1, "the rest": 20}, "shares_of_the_highest_filled_state_percent": {"N 2p": 84, "Zn 3d": 12, "Mo 4d": 1, "the rest": 3}, "shares_of_the_lowest_empty_state_percent": {"Mo 4d": 58, "N 2p": 20, "Zn 3d": 1, "the rest": 21}}, "structure": {"cell": {"a": 6.499, "b": 5.622, "c": 5.297}, "sites": [["Zn", "2a", 0, 0.1669, 0], ["Zn", "4b", 0.2486, 0.3323, 0.4989], ["Mo", "2a", 0, 0.8299, 0.5001], ["N", "2a", 0, 0.1429, 0.6163], ["N", "2a", 0, 0.8289, 0.1505], ["N", "4b", 0.2368, 0.6735, 0.6158]], "relaxed_in": "r²SCAN", "starting_structure": "a calculated one from the Materials Project"}, "ground_state": {"method": "r²SCAN", "program": "our DFT code", "energy_above_hull_meV_per_atom": 0, "magnetic_order": "none"}, "run_times": {"this_property": ["Our DFT code, r²SCAN single point with density of states (16 atoms, 100 k-points, 990-point k-mesh for the density of states): 26 s on 16 vCPUs (AMD EPYC)."]}}